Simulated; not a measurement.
{"formula": "CaO", "space_group": "Fm-3m", "property": "sound speeds, the Debye temperature, and rough estimates of the thermal conductivity", "method": {"name": "Christoffel's equation for sound, starting from the crystal as relaxed in SCAN", "program": "VASP 6.6.1", "run_in": "SCAN", "by_quantity": ["Debye temperature, longitudinal speed of sound, transverse speed of sound: SCAN, from the elastic constants"], "in_general": "The elastic constants, from strained cells in the ground state's own method, give the speeds and the Debye temperature. Cahill's model gives the conductivity of a glass, and Slack's formula a rough one for the crystal, with no scattering calculated and the anharmonicity guessed from Poisson's ratio. In our test on 51 measured crystals, with r²SCAN's elastic constants, Slack's was typically off by a factor of 2.6, either way. The ground state's own program gives the stresses. Our own scripts fit the elastic constants to them, and apply the published formulas."}, "values": {"longitudinal_sound_speed_of_a_polycrystal_in_km/s": 8.22, "shear_sound_speed_of_a_polycrystal_in_km/s": 4.94, "Debye_mean_of_the_sound_speeds_in_km/s": 5.46, "highest_sound_speed_in_any_direction_in_km/s": 8.35, "lowest_sound_speed_in_any_direction_in_km/s": 4.84, "acoustic_impedance_of_a_polycrystal_in_MRayl": 28.0, "Debye_temperature_from_the_elastic_constants_in_K": 680, "least_lattice_thermal_conductivity_at_300_K_by_Cahill's_model_in_W/(m_K)": 1.34, "lattice_thermal_conductivity_at_300_K_by_Slack's_formula_in_W/(m_K)": 78.6}, "structure": {"cell": {"a": 4.782}, "sites": [["Ca", "4a", 0, 0, 0], ["O", "4b", 0.5, 0.5, 0.5]], "relaxed_in": "SCAN", "starting_structure": "a measured one from the Crystallography Open Database"}, "notes_on_the_results": {"notes": ["Sound, from the elastic constants by VASP's SCAN: in a polycrystal 8.22 km/s lengthwise and 4.94 in shear, from a bulk modulus of 119 GPa, a shear modulus of 83.0 GPa and a density of 3.41 g/cm³. Its acoustic impedance is 28.0 MRayl.", "The three waves' speeds in km/s are 8.35, 4.84 and 4.84 along a. Over all directions they range from 4.84 to 8.35.", "Debye temperature: 680 K, from a mean speed of 5.46 km/s, which is over the single crystal's directions and weights the slowest waves most.", "Cahill's model gives 1.34 W/(m K) at 300 K for the conductivity that its lattice would have as a glass, which is roughly the least that it could have.", "Slack's formula gives 79 W/(m K) at 300 K, for 2 atoms in the primitive cell and a Grüneisen parameter of 1.36, which is only guessed from Poisson's ratio, 0.22. No scattering of phonons was calculated."]}, "run_times": {"this_calculation": ["The learned potential PET-OMat, finite-difference Hessian to precondition DFT's relaxation, 2 runs (2 atoms): 1 s each on 4 vCPUs (Intel Xeon).", "VASP, SCAN relaxation in a fixed cell for the elastic constants, 2 runs (2 atoms, 9×9×9 k-mesh, 1 step): 26 to 28 s each on 4 vCPUs (AMD EPYC).", "Together these used 3.7 vCPU-minutes."]}}